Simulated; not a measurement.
{"formula": "KMnF3", "space_group": "Pnma", "property": "magnetocrystalline anisotropy and orbital moments", "method": {"name": "r²SCAN with spin–orbit coupling, in the projected form, by second variation, without the spins' canting", "program": "dft", "known_error": "On insulators with first-row d³ or high-spin d⁵ ions in our tests, it missed the measured anisotropy by up to 0.35 meV per magnetic atom. On eight of those in the DFT code, second variation missed by up to 0.13 meV, which was half of that crystal's measured value, and gave the wrong sign for one with a tiny anisotropy. r²SCAN has no unique form for spins that can tilt. On 60 random magnets with small cells, in the DFT code but with older PAW data and coarser k-meshes, the spin–orbit part in its multicollinear form, which we trust less, differed from the projected form's by a median of 21%, and had the other sign for 6."}, "notes": ["In the calculated order, spins are opposed in all of the Mn–Mn pairs at 4.18 Å and in none at 5.91 Å. The real crystal's pattern can be another.", "Spin–orbit coupling is added to the collinear state by second variation. In r²SCAN the spin moments within atomic spheres are Mn ±4.21 μB. This calculation leaves out the U, so its moments and gap differ from the ground state's. Without spin–orbit coupling, and on a rough k-mesh, the gap is about 3.4 eV.", "The anisotropy is for 0 K, and includes the dipolar energy. We haven't tested the orbital moments against measurements.", "The remaining notes are on the crystal's structure and ground state.", "In our tests on five chlorides and bromides, the gap in r²SCAN with a U was up to 1.5 eV too narrow. We have tested no fluoride, whose gap may be several eV too narrow.", "r²SCAN+U can choose the wrong magnetic order, or give one to a crystal that really has none."], "structure": {"cell": {"a": 5.898, "b": 8.363, "c": 5.916}, "sites": [["K", "4c", 0.0125, 0.25, 0.4984], ["Mn", "4a", 0, 0, 0], ["F", "4c", 0.4958, 0.25, 0.5393], ["F", "8d", 0.2271, 0.5201, 0.7272]], "relaxed_in": "r²SCAN+U (U = 1.7 eV on Mn)", "starting_structure": "a calculated one from the Materials Project"}, "values": {"anisotropy_constant_MJ_per_m3": 0.0003, "anisotropy_energy_meV_per_magnetic_atom": 0.0001, "easy_axis": "[−0.03 1 −0.02]", "hard_axis": "[1 0.01 0]", "direction_is_clear_of_the_known_error": false, "orbital_moments_μB": {"spins along [−0.03 1 −0.02]": {"Mn": 0.002}, "spins along [0 0.01 1]": {"Mn": 0.002}}}, "ground_state": {"method": "r²SCAN+U", "program": "dft", "energy_above_hull_meV_per_atom": 0, "magnetic_order": "antiferromagnetic"}, "notes_on_the_results": {"notes": ["The easiest direction comes out as [−0.03 1 −0.02]. Spins along [0 0.01 1] cost 0.0001 meV per magnetic atom more, and along [1 0.01 0], the hardest, 0.0002. The barrier between the first two is K = 0.0003 MJ/m³. K is less than semilocal functionals usually miss by in an insulator, so which direction is easier isn't settled. The order has less symmetry than the crystal, and these directions are for one of its domains.", "In meV per magnetic atom, the energy along [0 0.01 1] less that along [−0.03 1 −0.02] is made of −0.0002 from spin–orbit coupling in second variation and +0.0003 from the dipolar fields between the atoms (without a sample's shape). Half the change in each element's spin–orbit energy is K +0.0000, Mn −0.0003, F +0.0001. That splits what two elements cause together equally between them, and would add up to the first part if second order were exact.", "Orbital moments are means over a site's atoms, projected on orthogonalised (Löwdin) atomic orbitals, in second variation, and positive where parallel to the atom's spin.", "The dipolar part is summed over the spin density of the run without spin–orbit coupling. It leaves out each atom's field on itself, taking an atom to be all the points that lie nearest to it. With touching spheres as the atoms, it would be +0.0005 meV per magnetic atom, in place of +0.0003.", "In its projected form, r²SCAN sees the spin density only along the direction that is being tested, so a tilt of the spins away from that direction has no exchange field. Symmetry lets the spins cant when they lie along some of these directions. The projected form leaves out the energy of that canting, which can exceed the whole anisotropy, and reverse its sign. Second variation in the multicollinear form, which includes canting but can also give an ion a false anisotropy, above all one of spin ½, would make the whole energy along [0 0.01 1] less that along [−0.03 1 −0.02] +0.0000 meV per magnetic atom, in place of +0.0001, and [−0.04 0.18 1] the easiest direction.", "The finest k-mesh has 256 points, with a smearing of 0.05 eV. The directions are compared by their free energies at that smearing. The PAW data and the cutoff, of 627 eV, are the defaults of the DFT code.", "The remaining notes are on the crystal's structure and ground state.", "The crystal's relaxation began in space group P2_1/m with 20 atoms in the primitive cell, and ended within 0.03 Å of the higher symmetry of space group Pnma."]}, "run_times": {"this_property": ["r²SCAN single point (20 atoms, 32 k-points, spin-polarised): 26 s on 4 vCPUs (Intel Xeon).", "NumPy and SciPy, dipolar sum over the spin density: 16 s on 4 vCPUs (Intel Xeon).", "r²SCAN single point with force-theorem magnetic anisotropy, continued from the converged state, 3 runs (20 atoms, 32 k-points, spin-polarised): from 69 s to 4.2 min (256-point k-mesh for the non-self-consistent bands) on 4 vCPUs (Intel Xeon), summing to 9.3 min.", "Together these used 40 vCPU-minutes."]}}